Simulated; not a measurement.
{"formula": "Sr4PdPt3", "space_group": "Pmm2", "property": "electric field gradients and quadrupole couplings", "method": {"name": "r²SCAN", "program": "our DFT code", "known_error": "These runs use's own PAW data, which differ from the ground state's."}, "notes": ["The gradients are for atoms at rest. Vzz is the tensor's principal value of largest size. A coupling is the size of eQVzz/h, for the isotope's tabulated quadrupole moment Q (Stone, IAEA, INDC(NDS)-0833, 2021). A site's number counts its element's sites in the structure's order.", "Spin–orbit coupling is left out, which can move the gradients at and beside Pt. In our tests it moved some heavy elements' by next to nothing, and Bi's in Bi₂Se₃ by over half."], "caution": "Some of these results are doubtful; see the notes after them.", "structure": {"cell": {"a": 4.232, "b": 4.505, "c": 11.138}, "sites": [["Sr", "1a", 0, 0, 0], ["Sr", "1b", 0, 0.5, 0.2772], ["Sr", "1c", 0.5, 0, 0.4934], ["Sr", "1d", 0.5, 0.5, 0.7776], ["Pd", "1a", 0, 0, 0.7066], ["Pt", "1b", 0, 0.5, 0.566], ["Pt", "1c", 0.5, 0, 0.2096], ["Pt", "1d", 0.5, 0.5, 0.0647]], "relaxed_in": "r²SCAN", "starting_structure": "a calculated one from the Alexandria database"}, "values": {"sites": {"Sr1": {"Vzz_1e21_V_per_m2": -3.28, "asymmetry": 0.07, "isotope": "87Sr", "quadrupole_coupling_size_MHz": 24.2, "highest_NQR_line_MHz": 4.03}, "Sr2": {"Vzz_1e21_V_per_m2": -2.52, "asymmetry": 0.16, "isotope": "87Sr", "quadrupole_coupling_size_MHz": 18.6, "highest_NQR_line_MHz": 3.09}, "Sr3": {"Vzz_1e21_V_per_m2": -2.32, "asymmetry": 0.84, "isotope": "87Sr", "quadrupole_coupling_size_MHz": 17.1, "highest_NQR_line_MHz": 2.68}, "Sr4": {"Vzz_1e21_V_per_m2": 2.19, "asymmetry": 0.06, "isotope": "87Sr", "quadrupole_coupling_size_MHz": 16.2, "highest_NQR_line_MHz": 2.69}, "Pd": {"Vzz_1e21_V_per_m2": 7.27, "asymmetry": 0.39, "isotope": "105Pd", "quadrupole_coupling_size_MHz": 116, "highest_NQR_line_MHz": 33.8}, "Pt1": {"Vzz_1e21_V_per_m2": 19.1, "asymmetry": 0.53, "Vzz_axis": "along a"}, "Pt2": {"Vzz_1e21_V_per_m2": 18.9, "asymmetry": 0.52, "Vzz_axis": "along a"}, "Pt3": {"Vzz_1e21_V_per_m2": 18.4, "asymmetry": 0.48, "Vzz_axis": "along a"}}}, "ground_state": {"method": "r²SCAN", "program": "our DFT code", "energy_above_hull_meV_per_atom": 21, "magnetic_order": "none"}, "notes_on_the_results": {"notes": ["By Löwdin's projections in our DFT code, Pt1's d orbitals hold 9.24 electrons, and dxy + dx²−y² − (dxz + dyz)/2 − dz² is −0.03, with z along the axis of Vzz; Pt2's d orbitals hold 9.22 electrons, and dxy + dx²−y² − (dxz + dyz)/2 − dz² is −0.04, with z along the axis of Vzz; Pt3's d orbitals hold 9.21 electrons, and dxy + dx²−y² − (dxz + dyz)/2 − dz² is −0.05, with z along the axis of Vzz. These counts move charge from anions to cations, so they compare only between sites with like neighbours, and to about 0.03 electron. A positive imbalance makes Vzz more positive, but uneven p orbitals, which aren't counted, often outweigh it.", "The gradient at Pd, Pt1, Pt2 and Pt3 is what is left of large parts that cancel. In our repeats of gradients over 0.3 × 10²¹ V/m² that passed our other checks, our DFT code's and VASP's sizes differed by over a quarter at 3 of 36 sites of Pd.", "At Sr1, Sr2, Sr3, Sr4 and Pd, a coarser mesh of k-points may change the gradient by up to a quarter, or by 0.04 × 10²¹ V/m² where it is small.", "We haven't compared a gradient at Pt1, Pt2 and Pt3 with measurement, so the known error doesn't cover it.", "Where the asymmetry is near 1, Vzz's sign and axis say little."]}, "run_times": {"this_property": ["Our DFT code, r²SCAN single point with electric field gradients (8 atoms, 1,820 k-points): 3.2 min on 4 vCPUs (Intel Xeon).", "Our DFT code, r²SCAN single point with electric field gradients on a coarser k-mesh as a check (8 atoms, 880 k-points): 2.0 min on 4 vCPUs (Intel Xeon).", "Our DFT code, r²SCAN single point (8 atoms, 432 k-points): 62 s on 4 vCPUs (AMD EPYC).", "Together these used 25 vCPU-minutes."]}}